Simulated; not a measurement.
{"formula": "AgF", "space_group": "Pm-3m", "property": "electron–phonon coupling and superconductivity", "method": {"name": "An attempt at harmonic phonons and their coupling to the electrons by linear response in r²SCAN, without spin–orbit coupling", "program": "dft", "known_error": "In our tests, several metals that have been made had an imaginary phonon in PBEsol, and of the 48 that didn't, three had one in r²SCAN."}, "notes": ["The remaining notes are on the crystal's structure and ground state.", "r²SCAN puts Cu's and Ag's filled d levels too high, so such a compound's gap is typically 1 to 2 eV too narrow, and can close."], "structure": {"cell": {"a": 2.976}, "sites": [["Ag", "1a", 0, 0, 0], ["F", "1b", 0.5, 0.5, 0.5]], "relaxed_in": "r²SCAN", "starting_structure": "a calculated one from the Materials Cloud three-dimensional crystals database, as copied in the data set Massive Atomic Diversity"}, "values": {"electron_phonon_coupling_lambda": null, "superconducting_temperature_K": null}, "ground_state": {"method": "r²SCAN", "program": "dft", "energy_above_hull_meV_per_atom": 14, "magnetic_order": "none"}, "notes_on_the_results": {"notes": ["No value is given. In r²SCAN it has an imaginary harmonic phonon, of 3.6i meV at q = (0.33, 0, 0) in the reciprocal axes of the cell that is given. The crystal may distort, or be held by its atoms' own motion, or the functional may be wrong. A mode this small can also come from too few k-points. Over the two modes of that frequency, F has 70% of the atoms' mean square displacement and Ag 30%. Of the mean square motion between F and its nearest neighbours (Ag), 33% is along the bonds and the rest across them. The run stops at the first phonon past about 2.5i meV, so any that it hadn't reached may be more strongly imaginary.", "The remaining notes are on the crystal's structure and ground state.", "The crystal lies 14 meV per atom above another structure of this formula, one from our own calculations in space group P6_3/mmc."]}, "run_times": {"this_property": ["r²SCAN single point (2 atoms, 500 k-points): 3 s on 4 vCPUs (AMD EPYC).", "r²SCAN relaxation, 3 runs (2 atoms, 2 steps): from 4 s (686 k-points) to 6 s (8,788 k-points) on 4 vCPUs (AMD EPYC), summing to 14 s.", "r²SCAN DFPT electron–phonon coupling with its ground state, Boltzmann resistivity and Eliashberg equations, stopped early after an imaginary phonon (2 atoms, 1,458 k-points, 54-point q-mesh): 53 s on 16 vCPUs (AMD EPYC).", "Together these used 15 vCPU-minutes."]}}